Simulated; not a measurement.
{"formula": "La2YScS4", "space_group": "P2/m", "property": "relaxed structure and formation energy", "method": {"name": "r²SCAN", "program": "dft", "known_error": "On compounds other than oxides and halides in our tests, it missed measured formation enthalpies by 0.06 eV per atom and volumes by 1.6% on average. Its competing phases and elements may have used any of our builds. Put on one zero, their energies agreed within 0.13 meV per atom in nine of ten, but about one magnetic run in fifty ended in another state."}, "notes": ["A learned potential took the relaxation's first steps, and DFT finished it. No distortion of lower symmetry was looked for, except any that an order of spins or orbitals brings, so the crystal may be unstable against one.", "The hull is built from a list of measured and predicted phases of these elements, in the same method. Most of those were relaxed by a learned potential and then loosely by DFT, which in a few left the potential's cell as it was.", "In our tests the cohesive energies of 22 transition metals missed by 0.4 eV per atom on average, and a compound carries its elements' errors in proportion.", "The states at the Fermi level are averaged over about 0.1 eV.", "A label such as La1 counts that element's sites, in the structure's order.", "Our list of phases has no other structure of this formula, so none was compared."], "structure": {"cell": {"a": 6.804, "b": 3.929, "c": 7.052, "beta": 108.67}, "sites": [["La", "1a", 0, 0, 0], ["La", "1e", 0.5, 0.5, 0], ["Y", "1f", 0, 0.5, 0.5], ["Sc", "1g", 0.5, 0, 0.5], ["S", "2m", 0.2491, 0, 0.7228], ["S", "2n", 0.2686, 0.5, 0.2819]], "relaxed_in": "r²SCAN", "before_relaxation": {"source": "a calculated one from the Alexandria database", "space_group": "P2/m", "cell": {"a": 6.83, "b": 3.921, "c": 7.042, "beta": 108.7}, "sites": [["La", "1a", 0, 0, 0], ["La", "1e", 0.5, 0.5, 0], ["Y", "1f", 0, 0.5, 0.5], ["Sc", "1g", 0.5, 0, 0.5], ["S", "2m", 0.2497, 0, 0.7248], ["S", "2n", 0.2684, 0.5, 0.2803]]}}, "values": {"formation_energy_eV_per_atom": -2.286, "energy_above_hull_meV_per_atom": 31, "cohesive_energy_eV_per_atom": 5.76, "band_gap_eV": 0.0, "states_at_fermi_level_per_eV_per_atom": 0.46, "unenhanced_sommerfeld_coefficient_mJ_per_K2_per_mol_of_atoms": 1.09, "density_g_per_cm3": 5.02, "volume_Å3_per_atom": 22.32, "magnetic_order": "none", "dimensions_of_bonding": 3, "is_polar": false, "nearest_neighbours_Å": {"Sc–S": 2.66, "Y–S": 2.74, "La–S": 2.9}, "neighbours": {"La1": "6 S at 2.97 Å and 6 La at 3.93 Å [LaS₆ octahedron, angles 83 to 97°]", "La2": "6 S (2 at 2.90 and 4 at 2.91 Å) and 6 La at 3.93 Å [LaS₆ octahedron, angles 83 to 97°]", "Y": "6 S at 2.74 Å [YS₆ octahedron, angles 85 to 95°]", "Sc": "6 S (2 at 2.66 and 4 at 2.67 Å) [ScS₆ octahedron, angles 85 to 95°]", "S1": "1 Sc at 2.66 Å, 2 Y at 2.74 Å and 3 La (2 at 2.91 and 1 at 2.97 Å)", "S2": "2 Sc at 2.67 Å, 1 Y at 2.74 Å and 3 La (1 at 2.90 and 2 at 2.97 Å)"}, "shortest_distances_of_other_pairs_Å": {"Y–Y": 3.93, "Y–Sc": 3.93, "Sc–Sc": 3.93}, "lowest_mixture_of_other_formulas": [{"formula": "LaYS2", "space_group": "R-3m", "share_of_atoms": 0.5, "formation_energy_eV_per_atom": -2.354, "structure_is_by_analogy": true}, {"formula": "LaS", "space_group": "Fm-3m", "share_of_atoms": 0.25, "formation_energy_eV_per_atom": -2.435, "structure_is_from": "the Materials Project"}, {"formula": "ScS", "space_group": "P6_3/mmc", "share_of_atoms": 0.25, "formation_energy_eV_per_atom": -2.123, "structure_is_by_analogy": true}], "energy_above_that_mixture_meV_per_atom": 31}, "notes_on_the_results": {"notes": ["Through its 6 S, La1 shares edges with 6 La, 4 Y and 2 Sc, and corners with 6 Sc. Through its 6 S, La2 shares edges with 6 La, 2 Y and 4 Sc, and corners with 6 Y. Through its 6 S, Y shares edges with 6 La, 2 Y and 4 Sc, and corners with 6 La. Through its 6 S, Sc shares edges with 6 La, 4 Y and 2 Sc, and corners with 6 La.", "The formation energy is relative to double hcp La, hcp Y (ferromagnetic in r²SCAN, unlike the real metal; the moments lower that metal by about 40 meV per Y atom), hcp Sc (ferromagnetic in r²SCAN, unlike the real metal; the moments lower that metal by about 40 meV per Sc atom) and orthorhombic S₈.", "No lower state came from starting with parallel spins."]}, "run_times": {"relaxation_and_ground_state": ["The learned potential PET-MAD, first guess at the structure, which DFT may not use (8 atoms): 11 s on 4 vCPUs (AMD EPYC).", "r²SCAN single point, 4 runs (8 atoms): from 10 s (54 k-points, spin-polarised) to 19 s (200 k-points, spin-polarised, light settings) on 4 vCPUs (AMD EPYC), summing to 56 s.", "r²SCAN single point (8 atoms, 490 k-points): 9 s on 16 vCPUs (AMD EPYC).", "r²SCAN relaxation, 2 runs (8 atoms): 10 s (240 k-points, 5 steps) and 15 s (490 k-points, 4 steps) on 16 vCPUs (AMD EPYC).", "r²SCAN single point with band energies (8 atoms, 250 k-points, bands at 354 k-points): 13 s on 16 vCPUs (AMD EPYC).", "Together these used 17 vCPU-minutes."]}}